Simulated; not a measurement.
{"formula": "Ta2VB6", "space_group": "P6/mmm", "property": "orbital make-up of the electronic states", "method": {"name": "r²SCAN, with Löwdin's projections of the states", "program": "our DFT code", "known_error": "In our tests on 61 crystals, our DFT code and VASP agreed within 0.05 eV on a centre and 1 point on a share nine times in ten, but another choice of orbitals often changes a share by 10 to 60% of itself, and typically moves a centre by 0.1 eV, or by 0.3 for an early metal's d and 0.7 for a metal's p."}, "notes": ["Our DFT code projects the states on free atoms' orbitals, made orthogonal by Löwdin's method, and our own script averages over energy, so counts and shares are approximate.", "A shell's centre is the mean energy of the middle 80% of its filled states, over all its element's atoms, and its marks are the means around their 10% and 90% points. Its count includes its share of the bonds, so a formally empty shell has one too.", "Energies are from the Fermi level, and states are counted down to −17 eV. A shell may have gaps between its marks, so its centre is a mean and needn't be a level. Weight in a distant band can pull a mark far out, and the centre too.", "Densities of states are of both spins, and are converged to about 5%, except beside narrow peaks and in dips. Those at the Fermi level are averaged over about 0.1 eV, so beside a steep edge they take in its tail.", "The rest of the states lies in shells that aren't named, such as most elements' outer s, or in no orbital, as between the atoms. Most metals' empty p shells aren't projected on, so their neighbours' counts and shares take in part of that weight.", "These states are calculated without spin–orbit coupling, which would split Ta 5d.", "The remaining notes are on the crystal's structure and ground state.", "r²SCAN can give a metal moments that are too large, or that the real one lacks, and can choose the wrong order."], "caution": "The crystal's structure or ground state is in some doubt; see the notes after the results.", "structure": {"cell": {"a": 5.281, "c": 3.276}, "sites": [["Ta", "2c", "1/3", "2/3", 0], ["V", "1a", 0, 0, 0], ["B", "6k", 0.3292, 0, 0.5]], "relaxed_in": "r²SCAN", "starting_structure": "a calculated one from the Alexandria database"}, "values": {"filled_shells": {"Ta 5d": {"electrons_per_atom": 3.9, "centre_eV": -5.04, "lower_mark_eV": -10.6, "upper_mark_eV": -1.2}, "V 3d": {"electrons_per_atom": 3.9, "centre_eV": -2.78, "lower_mark_eV": -7.1, "upper_mark_eV": -0.3}, "B 2p": {"electrons_per_atom": 2.6, "centre_eV": -6.49, "lower_mark_eV": -11.3, "upper_mark_eV": -3.4}}, "states_at_the_fermi_level_per_eV_per_atom": 0.29, "mean_states_per_eV_per_atom_in_ranges_from_the_fermi_level": {"−1.5 to 0 eV": 0.23, "−0.3 to 0 eV": 0.28, "0 to 0.3 eV": 0.3, "0 to 1.5 eV": 0.39}, "shares_at_the_fermi_level_percent": {"V 3d": 45, "Ta 5d": 34, "B 2p": 18, "the rest": 3}, "states_at_the_fermi_level_per_eV_per_atom_of_its_element": {"Ta 5d": 0.44, "V 3d": 1.19, "B 2p": 0.078}}, "ground_state": {"method": "r²SCAN", "program": "our DFT code", "energy_above_hull_meV_per_atom": 43, "magnetic_order": "ferromagnetic", "kind_of_order_is_decided_in_this_method": false}, "notes_on_the_results": {"notes": ["Within 1.5 eV of the Fermi level the density of states, per eV and atom and averaged over about 0.1 eV, is highest (0.50) at +1.00 eV. Within 1.5 eV of the Fermi level it is lowest (0.084) at the lower end of that range.", "The remaining notes are on the crystal's structure and ground state.", "The magnetic order is undecided, since the lowest states are too close to rank with confidence."]}, "run_times": {"this_property": ["Our DFT code, r²SCAN single point with density of states, 2 runs (9 atoms, 3,920-point k-mesh for the density of states, spin-polarised): 27 s (704 k-points) and 38 s (2,304 k-points) on 16 vCPUs (Intel Xeon)."]}}